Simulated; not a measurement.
{"formula": "CsVO3", "space_group": "Pbcm", "property": "an insulator's optical gap, which is its quasiparticle gap less the exciton's binding", "method": {"name": "G₀W₀ with the Bethe–Salpeter equation, starting from the crystal as relaxed in r²SCAN", "program": "dft", "as_run": ["Optical gap by G₀W₀ and the Bethe–Salpeter equation, in the DFT code, from r²SCAN's states on its structure from r²SCAN. Spin–orbit coupling, phonons and the ions' screening are left out."], "by_quantity": ["optical gap: G₀W₀ and the Bethe–Salpeter equation, for the lowest exciton, which may be dark or indirect"], "in_general": "The lowest singlet exciton's binding energy is taken off G₀W₀'s gap from r²SCAN. Spin–orbit coupling, phonons and the ions' screening are left out. The result missed 45 measured optical gaps above 3 eV by 0.4 eV on average, against HSE06's 0.8. It averaged 0.3 eV too low above 5 eV. Those tests extrapolated the basis, where this calculation takes the DFT code's correction for it, and their errors needn't hold where compact d or f levels form a band edge. The DFT code calculates the quasiparticle levels and solves the equation. Our own scripts extrapolate both in k-points, apply the DFT code's correction for the incomplete basis, subtract the binding from the gap, and use the Wannier–Mott formula for an exciton that is too wide.", "caveats": ["No parameter was fitted to measurement, but r²SCAN is G₀W₀'s usual start here because it came nearest to measured gaps in tests, which may have included this crystal."]}, "notes": ["Optical gap by G₀W₀ and the Bethe–Salpeter equation, in the DFT code, from r²SCAN's states on its structure from r²SCAN. Spin–orbit coupling, phonons and the ions' screening are left out."], "caution": "Some of these results are doubtful; see the notes after them.", "values": {"optical_gap_by_G₀W₀_and_the_Bethe–Salpeter_equation_in_eV": 3.23, "energy_of_the_lowest_direct_exciton_by_G₀W₀_and_the_Bethe–Salpeter_equation_in_eV": 3.26, "excess_of_the_least_direct_gap_over_the_band_gap_by_G₀W₀_before_the_exciton_in_eV": 0.03, "binding_energy_of_the_exciton_that_the_optical_gap_counts_in_eV": 2.22, "band_gap_by_G₀W₀_before_the_exciton_in_eV": 5.45, "is_found_to_have_a_dark_or_weak_lowest_exciton_with_no_bright_line_within_0.4_eV_(counted_as_no_if_its_brightness_isn't_calculated)": false}, "structure": {"cell": {"a": 5.458, "b": 12.305, "c": 5.783}, "sites": [["Cs", "4d", 0.0859, 0.0977, 0.25], ["V", "4d", 0.4494, 0.8279, 0.25], ["O", "4c", 0.4588, 0.25, 0], ["O", "4d", 0.1514, 0.8471, 0.25], ["O", "4d", 0.4102, 0.4451, 0.25]], "relaxed_in": "r²SCAN", "starting_structure": "a measured one from the Crystallography Open Database"}, "notes_on_the_results": {"notes": ["Band gap by G₀W₀: 5.45 eV, indirect, from a point near k = (0.5, 0, 0.36) to the zone-boundary point k = (0.5, 0, 0). The least direct gap is 5.48 eV, at the zone-boundary point k = (0.5, 0, 0). Other k-points, in another valley or along a flat band, lie so near an edge in energy that whether the gap is direct is too close to tell. Taken at face value, the valence band is 0.02 eV lower at the zone-boundary point k = (0.5, 0.5, 0.5) than at a point near k = (0.5, 0, 0.36), and the conduction band is 0.02 eV higher at Γ than at the zone-boundary point k = (0.5, 0, 0). Here k is in the reciprocal axes of the conventional cell.", "On r²SCAN's bands, all moved by one shift, the equation binds the lowest singlet exciton by 2.26 eV below the least direct gap, with an electronic permittivity of 2.87 in the random-phase approximation, after numerical corrections to the 2.20 and 2.19 eV that meshes of 32 and 64 k-points give. On G₀W₀'s own levels, by a run on a coarse mesh, that becomes 2.22 eV.", "Whether the lowest singlet is bright is not settled, since a finer mesh or more bands may change the order of the lowest levels.", "Optical gap: 3.23 eV, with a numerical error of about 0.26 eV. That error's share from the basis isn't measured for this crystal, but is taken as 40% of G₀W₀'s correction for it, and at least 0.25 eV. The binding energy is taken off the band gap, which lies a little under the least direct one.", "The compact d levels of V converge very slowly with the basis in GW, so where they form a band edge, the gap rests on the DFT code's correction for that basis, and may be off by a few tenths of an eV. But its accuracy isn't established for V, where the error may be larger."], "on_the_method": {"caveats": ["The compact d levels of V converge very slowly with the basis in GW, so where they form a band edge, the gap rests on the DFT code's correction for that basis, and may be off by a few tenths of an eV. But its accuracy isn't established for V, where the error may be larger."], "uncertainty_of_the_calculation": {"optical gap": "0.26 eV"}}}, "run_times": {"this_calculation": ["G₀W₀@r²SCAN quasiparticle energies with their ground state (20 atoms, 8 k-points, 962 bands, 100 eV screening cutoff): 88 s on 4 vCPUs (AMD EPYC).", "G₀W₀@r²SCAN quasiparticle energies with their ground state (20 atoms, 18 k-points, 962 bands, 100 eV screening cutoff): 67 s on 16 vCPUs (Intel Xeon).", "G₀W₀@r²SCAN quasiparticle energies without the basis correction, with their ground state (20 atoms, 18 k-points, 962 bands, 100 eV screening cutoff): 1.7 min on 16 vCPUs (Intel Xeon).", "G₀W₀@r²SCAN quasiparticle energies with the basis correction, with their ground state (20 atoms, 18 k-points, 592 bands, 101 eV screening cutoff): 85 s on 16 vCPUs (Intel Xeon).", "r²SCAN single point with band energies, 2 runs (20 atoms): 11 s (24 k-points, bands at 7 k-points) and 19 s (100 k-points, bands at 1 k-point) on 4 vCPUs (AMD EPYC).", "r²SCAN single point with band energies, 2 runs (20 atoms, 100 k-points): 15 s (bands at 13 k-points) and 22 s (bands at 53 k-points) on 16 vCPUs.", "r²SCAN DFPT permittivity and Born charges with their ground state (20 atoms, 32 k-points): 2.5 min on 16 vCPUs (Intel Xeon).", "BSE@r²SCAN singlet and triplet excitons with their ground state and RPA screening, 4 runs (20 atoms, 29 valence and 12 conduction bands, 312 empty bands in the screening, 50 eV screening cutoff): from 84 s (16 k-points) to 7.7 min (64 k-points) on 16 vCPUs, summing to 14 min.", "BSE@r²SCAN singlet and triplet excitons with their ground state and RPA screening (20 atoms, 16 k-points, 48 valence and 47 conduction bands, 1,018 empty bands in the screening, 110 eV screening cutoff): 4.6 min on 32 vCPUs (AMD EPYC).", "BSE@G₀W₀@r²SCAN singlet exciton with its quasiparticle energies and ground state (20 atoms, 32 k-points, 29 valence and 12 conduction bands, 882 empty bands in the screening, 100 eV screening cutoff): 67 min on 16 vCPUs (Intel Xeon).", "Together these used 26 vCPU-hours."]}}